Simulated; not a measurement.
{"formula": "Na3Er2BiS6", "space_group": "C2/m", "property": "orbital make-up of the electronic states", "method": {"name": "r²SCAN, with Löwdin's projections of the states", "program": "our DFT code", "known_error": "In our tests on 61 crystals, our DFT code and VASP agreed within 0.05 eV on a centre and 1 point on a share nine times in ten, but another choice of orbitals often changes a share by 10 to 60% of itself, and typically moves a centre by 0.1 eV, or by 0.3 for an early metal's d and 0.7 for a metal's p."}, "notes": ["Our DFT code projects the states on free atoms' orbitals, made orthogonal by Löwdin's method, and our own script averages over energy, so counts and shares are approximate.", "A shell's centre is the mean energy of the middle 80% of its filled states, over all its element's atoms, and its marks are the means around their 10% and 90% points. Its count includes its share of the bonds, so a formally empty shell has one too.", "Energies are from the valence-band top, and states are counted down to −17 eV. A shell may have gaps between its marks, so its centre is a mean and needn't be a level. Weight in a distant band can pull a mark far out, and the centre too.", "The shares of the highest filled and the lowest empty state are means over any states that are degenerate with them. Those within 0.3 eV can differ, since a flatter band nearby can outweigh that state.", "The rest of the states lies in shells that aren't named, such as most elements' outer s, or in no orbital, as between the atoms. Most metals' empty p shells aren't projected on, so their neighbours' counts and shares take in part of that weight.", "The d shell of Er is wide enough to take in part of the neighbours' states, so its weight in the filled states can be too high.", "These states are calculated without spin–orbit coupling, which would split Bi 6p.", "The remaining notes are on the crystal's structure and ground state.", "Er is calculated as trivalent, with its 4f electrons held in the core, so their moment and levels are left out. Its PAW file is pslibrary's, regenerated with an added f projector that was set by agreement with VASP.", "Without spin–orbit coupling, the gap in r²SCAN of a compound of Pb, Bi or Po can be far wider than the real one, as it is in PbTe and Bi₂Te₃.", "With spin–orbit coupling a gap in r²SCAN is usually too narrow, so it needn't be nearer the real one than the gap without.", "The ground state's values with spin–orbit coupling are our DFT code's without it, plus the changes that VASP finds in r²SCAN, since our DFT code can't add it with our PAW files that hold 4f electrons in the core."], "caution": "The crystal's structure or ground state is in some doubt; see the notes after the results.", "values": {"filled_shells": {"Er 5d": {"electrons_per_atom": 1.8, "centre_eV": null, "lower_mark_eV": null, "upper_mark_eV": -1.1}, "Bi 6s": {"electrons_per_atom": 2.0, "centre_eV": -9.35, "lower_mark_eV": -12.8, "upper_mark_eV": -1.3}, "Bi 6p": {"electrons_per_atom": 2.1, "centre_eV": null, "lower_mark_eV": null, "upper_mark_eV": -2.1}, "S 3p": {"electrons_per_atom": 4.9, "centre_eV": -1.74, "lower_mark_eV": -3.3, "upper_mark_eV": -0.6}}, "shares_within_0.3_eV_of_the_valence_band_top_percent": {"S 3p": 79, "Bi 6s": 12, "Er 5d": 7, "the rest": 2}, "shares_within_0.3_eV_of_the_conduction_band_bottom_percent": {"Er 5d": 70, "S 3p": 9, "Bi 6p": 3, "the rest": 18}, "shares_of_the_highest_filled_state_percent": {"S 3p": 80, "Bi 6s": 12, "Er 5d": 6, "the rest": 2}, "shares_of_the_lowest_empty_state_percent": {"Er 5d": 72, "S 3p": 9, "the rest": 19}}, "structure": {"cell": {"a": 6.889, "b": 11.933, "c": 7.018, "beta": 109.13}, "sites": [["Na", "2a", 0, 0, 0], ["Na", "4g", 0, 0.3367, 0], ["Er", "4h", 0, 0.1671, 0.5], ["Bi", "2d", 0, 0.5, 0.5], ["S", "4i", 0.2332, 0, 0.7297], ["S", "8j", 0.2483, 0.3284, 0.7295]], "relaxed_in": "r²SCAN", "starting_structure": "a calculated one from the Alexandria database"}, "ground_state": {"method": "r²SCAN", "program": "our DFT code", "energy_above_hull_meV_per_atom": 0, "magnetic_order_without_4f_moments": "none"}, "notes_on_the_results": {"notes": ["Part of Er 5d lies far down, among the s bands, which pull its lower mark down to −11.6 eV, and can pull its centre too, which comes out at −3.39 eV, so neither is given as a value.", "Part of Bi 6p lies far down, among the s bands, which pull its lower mark down to −11.6 eV, and can pull its centre too, which comes out at −4.16 eV, so neither is given as a value.", "The remaining notes are on the crystal's structure and ground state.", "The ground state's band edges weren't searched for again with spin–orbit coupling, so its gap with that may be too wide."]}, "run_times": {"this_property": ["Our DFT code, r²SCAN single point with density of states (12 atoms, 100 k-points, 900-point k-mesh for the density of states): 18 s on 16 vCPUs (AMD EPYC)."]}}